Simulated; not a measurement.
{"formula": "LiGa(NH2)4", "space_group": "P2_1", "property": "spontaneous polarisation and its reversal", "method": {"name": "r²SCAN+rVV10, by the Berry phase along a path from a relaxed non-polar structure, at 0 K", "program": "The DFT code, with our own scripts for that structure, the path, the branch and the barrier", "known_error": "No measurement tests this route's polarisation, but those of 22 ferroelectric phases were typically 28% from the measured ones in our tests."}, "notes": ["The polarisation by this route is the change from the reference, a non-polar structure halfway to the reversed crystal, on the one branch that the Berry phase follows over 7 points of a path from there to the crystal, which are interpolated and not relaxed. It is the charge that this route carries, and one that moves other atoms, or turns whole molecules, can give another size or the opposite sign.", "Protons move on this route. One that turns whole molecules or groups right over isn't tried, and may be far easier, with a polarisation of another size or the opposite sign.", "The reference was relaxed with its symmetry held, and is given with its own axes, origin and order of sites.", "References were sought only in the crystal's primitive cell. An antipolar order that needs a larger cell wasn't tried, and could lie far lower, even below the crystal.", "Beside a near reference, a far one is taken for the top of the polar well only where a firm path with a low barrier leads to it.", "The remaining notes are on the crystal's structure and ground state.", "The gap in r²SCAN+rVV10 is typically 20 to 30% too narrow, by our tests."], "caution": "Some of these results are doubtful; see the notes after them.", "values": {"spontaneous_polarisation_μC_per_cm2": null, "switching_barrier_upper_bound_meV_per_atom": 442, "polar_well_depth_upper_bound_meV_per_atom": 8.5, "ideal_switching_field_upper_bound_MV_per_cm": null, "polarisation_by_this_route_μC_per_cm2": 2.0, "its_components_along_the_axes_μC_per_cm2": {"b": 2.0}, "quanta_between_branches_μC_per_cm2": {"b": 49.3}, "shifts_along_the_polarisation_Å": {"Li": -0.15, "Ga": 0.05, "N1": 0.06, "N2": 0.0, "N3": 0.0, "N4": -0.06, "H1": 0.5, "H2": -0.04, "H3": -0.65, "H4": -0.21, "H5": -0.07, "H6": 0.69, "H7": 0.09, "H8": 0.14}, "reference_band_gap_eV": 3.58, "reference_energy_above_the_crystal_meV_per_atom": 8.5, "reference_structure": {"space_group": "C222_1", "cell": {"a": 7.753, "b": 7.939, "c": 7.621}, "sites": [["Li", "4a", 0.1475, 0, 0], ["Ga", "4b", 0, 0.6417, 0.25], ["N", "8c", 0.0078, 0.2209, 0.9594], ["N", "8c", 0.2057, 0.4923, 0.7334], ["H", "8c", 0.0509, 0.2997, 0.0556], ["H", "8c", 0.1187, 0.2037, 0.5089], ["H", "8c", 0.1827, 0.3818, 0.2708], ["H", "8c", 0.206, 0.0232, 0.3305]]}}, "structure": {"cell": {"a": 5.834, "b": 7.285, "c": 5.741, "beta": 103.85}, "sites": [["Li", "2a", 0.1173, 0, 0.3934], ["Ga", "2a", 0.3777, 0.2773, 0.65], ["N", "2a", 0.2382, 0.4879, 0.7594], ["N", "2a", 0.2409, 0.0613, 0.7626], ["N", "2a", 0.2459, 0.2539, 0.3113], ["N", "2a", 0.2841, 0.7793, 0.2825], ["H", "2a", 0.158, 0.0986, 0.8925], ["H", "2a", 0.113, 0.3463, 0.2558], ["H", "2a", 0.2484, 0.4864, 0.9386], ["H", "2a", 0.2206, 0.6612, 0.3386], ["H", "2a", 0.2147, 0.7814, 0.1019], ["H", "2a", 0.3191, 0.6066, 0.7314], ["H", "2a", 0.3726, -0.0228, 0.8502], ["H", "2a", 0.359, 0.2694, 0.2037]], "relaxed_in": "r²SCAN+rVV10", "starting_structure": "a calculated one from the Materials Project"}, "ground_state": {"method": "r²SCAN+rVV10", "program": "dft", "energy_above_hull_meV_per_atom": 6, "magnetic_order": "none"}, "notes_on_the_results": {"notes": ["The polarisation is given as this route's and not as the crystal's, since a path with a barrier of over 300 meV per atom doesn't show that a field could reverse the crystal.", "The shifts of the crystal's sites run from the reference to the crystal, and are measured from the mean of the N atoms. The largest shift in any direction is 1.23 Å, of Ga.", "The path has a hump, 39% of the way from the crystal to the reference. It may be far smaller or absent on a better path, and another route could be easier. Without the hump, the barrier would be the reference's own height.", "No switching field is given, since the polarisation, as interpolated over 4 even steps, grows only slowly along part of the path, or falls there.", "The path has a gap at every point that was calculated.", "The search went on to far references, which take a large shear, or a shift of over 1.2 Å for some atom or 0.56 Å as a root mean square. Their paths' values are printed only for comparison, since a real crystal may well not switch by so long a route.", "A far one, in space group C222_1, lies 7.4 meV per atom above the crystal. Its unrelaxed path's barrier is 171 meV per atom, and it carries 2.0 μC/cm².", "A far one, in space group P222_1, lies 201 meV per atom above the crystal. Its unrelaxed path's barrier is 418 meV per atom, and it carries 71.9 μC/cm².", "Of five far references that were found, DFT was given only the nearest two.", "The remaining notes are on the crystal's structure and ground state.", "The crystal lies 6 meV per atom above another structure of this formula, one from the Materials Project in space group P2_1/c."]}, "run_times": {"this_property": ["r²SCAN+rVV10 relaxation, 6 runs (28 atoms): from 6 s (36 k-points, 2 steps) to 20 s (48 k-points, 15 steps) on 16 vCPUs (AMD EPYC), summing to 80 s.", "r²SCAN+rVV10 single point, 3 runs (28 atoms): from 8 s (210 k-points) to 9 s (192 k-points) on 16 vCPUs (AMD EPYC), summing to 26 s.", "r²SCAN+rVV10 single point with band energies, 3 runs (28 atoms): from 10 s (36 k-points, bands at 65 k-points) to 12 s (36 k-points, bands at 66 k-points) on 16 vCPUs (AMD EPYC), summing to 32 s.", "r²SCAN+rVV10 single point with band energies, 4 runs (28 atoms): from 10 s (48 k-points, bands at 6 k-points) to 17 s (48 k-points, bands at 15 k-points) on 4 vCPUs (AMD EPYC), summing to 51 s.", "r²SCAN+rVV10 single point with Berry-phase polarisation, 28 runs (28 atoms): from 10 s (120 k-points) to 36 s (100 k-points) on 16 vCPUs (AMD EPYC), summing to 9.6 min.", "The learned potential PET-OMat, screening of polarisation-switching paths (28 atoms, 5 paths): 37 s on 4 vCPUs (Intel Xeon).", "Together these used 3.3 vCPU-hours."]}}